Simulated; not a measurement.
{"formula": "SnGeO4", "space_group": "Cmmm", "property": "electronic permittivity and Born charges", "method": {"name": "HSE06 perturbation theory, with the ions held, on the structure from r²SCAN", "program": "dft", "known_error": "In our tests of HSE06 on 19 crystals without moments, the electronic permittivity was typically 2% from the measured one, and at worst 35% too low."}, "notes": ["The indices and the reflectance, at normal incidence, hold well below the gap and above the vibrations, and the polarisability is by Clausius and Mossotti's relation. A single permittivity is a mean over directions, and the single index and the reflectance follow from the mean electronic permittivity. The principal indices are listed lowest first, and the birefringence is their spread.", "Tensors have x along a and y in the plane of a and b, and a Born tensor is that of the atom at its site's listed position, with a row for each direction of the field. An element's sites are numbered in the structure's order.", "The structure's stability wasn't tested in HSE06.", "The values leave out spin–orbit coupling.", "The remaining notes are on the crystal's structure and ground state.", "The gap of an oxide of Zn, Cd, In or tetravalent Sn in r²SCAN is often half the real one."], "values": {"electronic_permittivity": 3.95, "refractive_index": 1.99, "principal_refractive_indices": [1.955, 1.96, 2.045], "birefringence": 0.09, "reflectance_below_the_gap": 0.109, "electronic_polarisability_Å3_per_formula_unit": 7.57, "electronic_permittivity_tensor": [[3.82, 0, 0], [0, 3.84, 0], [0, 0, 4.18]], "born_charges_e": [{"site": "Sn", "mean": 4.3, "tensor": [[3.9, 0, 0], [0, 4.61, 0], [0, 0, 4.38]]}, {"site": "Ge", "mean": 4.33, "tensor": [[4.73, 0, 0], [0, 3.56, 0], [0, 0, 4.71]]}, {"site": "O1", "mean": -2.15, "tensor": [[-2.93, 0, 0], [0, -1.36, 0], [0, 0, -2.16]]}, {"site": "O2", "mean": -2.16, "tensor": [[-1.38, 0, 0], [0, -2.73, 0], [0, 0, -2.38]]}]}, "structure": {"cell": {"a": 6.428, "b": 6.544, "c": 3.043}, "sites": [["Sn", "2a", 0, 0, 0], ["Ge", "2c", 0.5, 0, 0.5], ["O", "4h", 0.2084, 0, 0.5], ["O", "4i", 0, 0.3166, 0]], "relaxed_in": "r²SCAN", "starting_structure": "a calculated one from the Open Quantum Materials Database"}, "ground_state": {"method": "r²SCAN", "program": "dft", "energy_above_hull_meV_per_atom": 51, "magnetic_order": "none"}, "notes_on_the_results": {"notes": ["The remaining notes are on the crystal's structure and ground state.", "The crystal's relaxation began in space group P2/m with 6 atoms in the primitive cell, and ended within 0.03 Å of the higher symmetry of space group Cmmm."]}, "run_times": {"this_property": ["HSE06 single point (6 atoms, 72 k-points): 6 s on 16 vCPUs (AMD EPYC).", "HSE06 DFPT permittivity and Born charges with their ground state (6 atoms, 72 k-points, 288-point k-mesh for the field's response in a reduced basis, 896-point k-mesh for the sum of the electric susceptibility, 36-point k-mesh for the exact exchange in that response): 6.2 min on 16 vCPUs (AMD EPYC).", "Together these used 1.7 vCPU-hours."]}}